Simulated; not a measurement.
{"formula": "La5ScIn6", "space_group": "Immm", "property": "electric field gradients and quadrupole couplings", "method": {"name": "r²SCAN", "program": "dft", "known_error": "In our tests on 74 crystals, 83 quadrupole couplings of various elements lay typically 10% from the measured ones, and within 25% four times in five, though small ones can be far off."}, "notes": ["The gradients are for atoms at rest. Vzz is the tensor's principal value of largest size. A coupling is the size of eQVzz/h, for the isotope's tabulated quadrupole moment Q (Stone, IAEA, INDC(NDS)-0833, 2021). A site's number counts its element's sites in the structure's order.", "Spin–orbit coupling is left out, which can move the gradients at and beside In. In our tests it moved some heavy elements' by next to nothing, and Bi's in Bi₂Se₃ by over half.", "At La1, La2, La3 and Sc, a coarser mesh of k-points may change the gradient by up to a quarter, or by 0.04 × 10²¹ V/m² where it is small."], "caution": "Some of these results are doubtful; see the notes after them.", "values": {"sites": {"La1": {"Vzz_1e21_V_per_m2": 7.06, "asymmetry": 0.92, "isotope": "139La", "quadrupole_coupling_size_MHz": 35.2, "highest_NQR_line_MHz": 6.85}, "La2": {"Vzz_1e21_V_per_m2": -2.15, "asymmetry": 0.8, "isotope": "139La", "quadrupole_coupling_size_MHz": 10.7, "highest_NQR_line_MHz": 2.14}, "La3": {"Vzz_1e21_V_per_m2": -1.76, "asymmetry": 0.07, "isotope": "139La", "quadrupole_coupling_size_MHz": 8.76, "highest_NQR_line_MHz": 1.88}, "Sc": {"Vzz_1e21_V_per_m2": -0.9, "asymmetry": 0.79, "isotope": "45Sc", "quadrupole_coupling_size_MHz": 4.79, "highest_NQR_line_MHz": 0.958}, "In1": {"Vzz_1e21_V_per_m2": -3.61, "asymmetry": 0.07, "Vzz_axis": "along b (towards a neighbouring In)", "isotope": "115In", "quadrupole_coupling_size_MHz": 67.4, "highest_NQR_line_MHz": 11.2}, "In2": {"Vzz_1e21_V_per_m2": -1.54, "asymmetry": 0.68, "Vzz_axis": "along its bonds to La and Sc", "isotope": "115In", "quadrupole_coupling_size_MHz": 28.7, "highest_NQR_line_MHz": 4.6}}}, "structure": {"cell": {"a": 5.515, "b": 7.718, "c": 16.55}, "sites": [["La", "2a", 0, 0, 0], ["La", "4i", 0, 0, 0.3177], ["La", "4j", 0.5, 0, 0.1606], ["Sc", "2d", 0.5, 0, 0.5], ["In", "4h", 0, 0.2127, 0.5], ["In", "8l", 0, 0.2723, 0.1554]], "relaxed_in": "r²SCAN", "starting_structure": "a calculated one from the Alexandria database"}, "ground_state": {"method": "r²SCAN", "program": "dft", "energy_above_hull_meV_per_atom": 36, "magnetic_order": "none"}, "notes_on_the_results": {"notes": ["By Löwdin's projections, In1's p orbital along the axis of Vzz holds 0.76 electrons, and the two across it 0.72 each on average; In2's p orbital along the axis of Vzz holds 0.77 electrons, and the two across it 0.72 each on average. These counts move charge from anions to cations, so they compare only between sites with like neighbours, and to about 0.03 electron. In our tests an imbalance of under 0.2 electron followed the gradient poorly.", "Where the asymmetry is near 1, Vzz's sign and axis say little."]}, "run_times": {"this_property": ["r²SCAN single point with electric field gradients, 2 runs (12 atoms): 14 s (243 k-points) and 18 s (540 k-points) on 16 vCPUs (AMD EPYC).", "r²SCAN single point (12 atoms, 243 k-points): 17 s on 16 vCPUs (AMD EPYC).", "Together these used 13 vCPU-minutes."]}}